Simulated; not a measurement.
{"formula": "Cs6GaBi3", "space_group": "P2_1/m", "property": "relaxed structure and formation energy", "method": {"name": "r²SCAN+rVV10", "program": "dft"}, "notes": ["A learned potential took the relaxation's first steps, and DFT finished it. No distortion of lower symmetry was looked for, except any that an order of spins or orbitals brings, so the crystal may be unstable against one.", "The values with spin–orbit coupling rest on a further run, with no atom moved. All the others leave it out.", "The hull is built from a list of measured and predicted phases of these elements, in the same method. Most of those were relaxed by a learned potential and then loosely by DFT, which in a few left the potential's cell as it was.", "Without spin–orbit coupling, which lowers free atoms of Tl, Pb, Bi and Po, the cohesive energy is too high.", "A label such as Cs1 counts that element's sites, in the structure's order.", "The formation energy is relative to bcc Cs, α-Ga and rhombohedral Bi.", "Our list of phases has no other structure of this formula, so none was compared.", "Its two gaps alone don't show whether spin–orbit coupling has inverted the bands.", "Without spin–orbit coupling, the gap in r²SCAN+rVV10 of a compound of Pb, Bi or Po can be far wider than the real one, as it is in PbTe and Bi₂Te₃.", "With spin–orbit coupling a gap in r²SCAN+rVV10 is usually too narrow, unless the bands are inverted, so it needn't be nearer the real one than the gap without."], "caution": "Some of these results are doubtful; see the notes after them.", "values": {"formation_energy_eV_per_atom": -0.56, "energy_above_hull_meV_per_atom": 0, "cohesive_energy_eV_per_atom": 2.09, "band_gap_eV": 0.54, "gap_is_direct": false, "least_direct_gap_eV": 0.66, "density_g_per_cm3": 5.46, "volume_Å3_per_atom": 45.47, "magnetic_order": "none", "formation_energy_with_spin_orbit_eV_per_atom": -0.557, "band_gap_with_spin_orbit_eV": 0.35, "least_direct_gap_with_spin_orbit_eV": 0.41, "dimensions_of_bonding": 3, "is_polar": false, "nearest_neighbours_Å": {"Ga–Bi": 2.68, "Cs–Bi": 3.81, "Cs–Cs": 3.82, "Cs–Ga": 3.91}, "neighbours": {"Cs1": "6 Cs at 3.88 to 4.72 Å, 6 Bi at 4.10 to 4.36 Å and 2 Ga at 4.25 Å", "Cs2": "6 Cs (5 at 3.82 to 4.15 and 1 at 4.72 Å), 6 Bi at 4.00 to 4.33 Å and 3 Ga (2 at 4.27 and 1 at 4.71 Å)", "Cs3": "4 Bi (1 at 3.81, 2 at 3.86 and 1 at 3.99 Å) and 8 Cs at 4.01 to 4.59 Å", "Cs4": "2 Ga at 3.91 Å, 7 Cs at 3.93 to 4.50 Å and 5 Bi (1 at 4.02, 2 at 4.08 and 2 at 4.16 Å)", "Cs5": "5 Bi (2 at 3.88, 2 at 3.97 and 1 at 4.33 Å), 7 Cs at 3.93 to 4.58 Å and 1 Ga at 4.52 Å", "Cs6": "4 Bi (2 at 3.84, 1 at 3.92 and 1 at 4.31 Å) and 8 Cs at 4.07 to 4.59 Å", "Ga": "3 Bi (1 at 2.68, 1 at 2.70 and 1 at 2.75 Å) and 6 Cs (2 at 3.91, 2 at 4.25 and 2 at 4.27 Å)", "Bi1, Bi2 and Bi3": "1 Ga at 2.68 to 2.75 Å and 10 Cs at 3.81 to 4.36 Å"}, "lowest_mixture_of_other_formulas": [{"formula": "Cs2Bi", "space_group": "Pnma", "share_of_atoms": 0.814, "formation_energy_eV_per_atom": -0.561, "structure_is_by_analogy": true}, {"formula": "CsGa3", "space_group": "I-4m2", "share_of_atoms": 0.114, "formation_energy_eV_per_atom": -0.247, "structure_is_from": "the Materials Project"}, {"formula": "Cs2GaBi2", "space_group": "Pnma", "share_of_atoms": 0.071, "formation_energy_eV_per_atom": -0.487, "structure_is_by_analogy": true}], "energy_above_that_mixture_meV_per_atom": -40}, "structure": {"cell": {"a": 10.975, "b": 6.537, "c": 12.925, "beta": 101.25}, "sites": [["Cs", "2e", 0.0437, 0.25, 0.0793], ["Cs", "2e", 0.0523, 0.25, 0.4459], ["Cs", "2e", 0.3685, 0.25, 0.9806], ["Cs", "2e", 0.3741, 0.25, 0.3252], ["Cs", "2e", 0.4052, 0.25, 0.6337], ["Cs", "2e", 0.7396, 0.25, 0.2167], ["Ga", "2e", 0.8243, 0.25, 0.7196], ["Bi", "2e", 0.0736, 0.25, 0.768], ["Bi", "2e", 0.6879, 0.25, 0.8773], ["Bi", "2e", 0.7122, 0.25, 0.5143]], "relaxed_in": "r²SCAN+rVV10", "before_relaxation": {"source": "a guess, made by putting other elements into another crystal's structure, and relaxing or resizing it with learned potentials", "space_group": "P2_1/m", "cell": {"a": 11.197, "b": 6.616, "c": 13.047, "beta": 101.22}, "sites": [["Cs", "2e", 0.0372, 0.25, 0.0808], ["Cs", "2e", 0.0521, 0.25, 0.443], ["Cs", "2e", 0.3627, 0.25, 0.9784], ["Cs", "2e", 0.3716, 0.25, 0.3227], ["Cs", "2e", 0.4064, 0.25, 0.632], ["Cs", "2e", 0.7418, 0.25, 0.2191], ["Ga", "2e", 0.8233, 0.25, 0.7204], ["Bi", "2e", 0.0677, 0.25, 0.7671], ["Bi", "2e", 0.6877, 0.25, 0.8761], ["Bi", "2e", 0.713, 0.25, 0.5168]]}}, "notes_on_the_results": {"notes": ["With a gap as narrow as this crystal's, r²SCAN+rVV10 can put the wrong valley lowest, as it does in Ge.", "The relaxed crystal is itself among the listed phases, one built by analogy with a form of Cs₆GaSb₃.", "No moments survive from a start with parallel spins.", "The band gap is indirect, from the zone-boundary point k = (0.5, 0, 0) to Γ. At their nearest, the two edges' k-points lie 0.29 Å⁻¹ apart. The least direct gap lies at Γ. Here k is in the reciprocal axes of the conventional cell."], "on_the_method": {"known_error": "On compounds with a large volume per atom in our tests, it missed measured formation enthalpies by 0.06 eV per atom and volumes by 1.7% on average. Its competing phases and elements may have used any of our builds. Put on one zero, their energies agreed within 0.13 meV per atom in nine of ten, but about one magnetic run in fifty ended in another state."}}, "run_times": {"relaxation_and_ground_state": ["The learned potential PET-MAD, first guess at the structure, which DFT may not use (20 atoms): 11 s on 4 vCPUs (Intel Xeon).", "r²SCAN+rVV10 single point, 2 runs (20 atoms): 9 s (18 k-points) and 12 s (12 k-points, spin-polarised) on 16 vCPUs (Intel Xeon).", "r²SCAN+rVV10 relaxation, 2 runs (20 atoms): 23 s (50 k-points, 2 steps) and 33 s (24 k-points, 6 steps) on 16 vCPUs (Intel Xeon).", "r²SCAN+rVV10 single point with band energies, 2 runs (20 atoms, 32 k-points): 29 s (bands at 21 k-points) and 65 s (bands at 77 k-points) on 16 vCPUs (Intel Xeon).", "r²SCAN+rVV10+SOC single point with band energies, 2 runs (20 atoms, 18 k-points): 47 s (with a search for the band edges over many further k-points) and 49 s (bands at 13 k-points) on 16 vCPUs (Intel Xeon).", "Together these used 72 vCPU-minutes."]}}